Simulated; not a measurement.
{"formula": "CaY2Ni9", "space_group": "R-3m", "property": "Bader charges", "method": {"name": "r²SCAN, with Bader's analysis of the density", "program": "our DFT code", "known_error": "In our tests on over 100 crystals, our DFT code's and VASP's mean charges of an element differed by 0.01 e in the median, and by about 0.3 e at most, in perchlorates, where our DFT code's match a calculation with all the electrons."}, "notes": ["Sites are numbered by element in the order of the structure's list, and are given only where an element's atoms differ by 0.05 e or more.", "A Bader charge is not an oxidation state: in a salt it's usually smaller, and in an alloy it also counts how the atoms share the space.", "Our own script averages the atoms' charges, and gives any maximum of the density on a bond between two like atoms of a non-metal or metalloid to those atoms.", "Electrons between the atoms, as in an electride, count as an atom's unless the density has a maximum there."], "caution": "The crystal's structure or ground state is in some doubt; see the notes after the results.", "values": {"mean_charges_e": {"Ca": 1.33, "Y": 1.54, "Ni": -0.49}, "charges_of_unlike_sites_e": {"Ni1": -0.67, "Ni2": -0.26, "Ni3": -0.54}, "mean_basin_volumes_Å3": {"Ca": 12.2, "Y": 14.4, "Ni": 14.3}}, "structure": {"cell": {"a": 4.949, "c": 24.018}, "sites": [["Ca", "3a", 0, 0, 0], ["Y", "6c", 0, 0, 0.138], ["Ni", "3b", 0, 0, 0.5], ["Ni", "6c", 0, 0, 0.3328], ["Ni", "18h", 0.1663, 0.8337, 0.2519]], "relaxed_in": "r²SCAN", "starting_structure": "a calculated one from the Open Quantum Materials Database"}, "ground_state": {"method": "r²SCAN", "program": "our DFT code", "energy_above_hull_meV_per_atom": 22, "magnetic_order": "ferromagnetic"}, "notes_on_the_results": {"notes": ["The remaining notes are on the crystal's structure and ground state.", "Another structure of this formula, one built by analogy with a form of Pr₂MgNi₉, in space group R3m, lies 16 meV per atom below the crystal.", "DFT often gives a metal weak moments that the real one lacks, so this one's may not be real."]}, "run_times": {"this_property": ["Our DFT code, r²SCAN single point with Bader charges (12 atoms, 512 k-points, spin-polarised): 52 s on 16 vCPUs (Intel Xeon)."]}}